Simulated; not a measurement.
{"title": "H₂(g) + Cl* → H* + HCl(g), at a surface In atom on InN(11-20)", "sort": "exchange with a surface group", "process": "epitaxy on InN from the vapour, or its doping, pretreatment or contamination", "equation": "H₂(g) + Cl* → H* + HCl(g)", "surface": "InN(11-20): the unreconstructed a-plane. It is clean but for the reacting site. The site is two bonded surface atoms (In and N), of which the first bears Cl and the second H. The step takes place at the first of those two atoms. In the equation, * marks a group on the surface.", "molecules": ["hydrogen"], "series": [{"series": "exchange with a surface group, as the crystal changes (reaction: H₂(g) + Cl* → H* + HCl(g); face: (11-20); cover of the other sites: none; other atom's group: H)", "what_changes": "the crystal", "here": "InN, at a surface In atom"}, {"series": "exchange with a surface group, as the reaction changes (crystal: InN; face: (11-20); cover of the other sites: none; other atom's group: H; at a surface In atom)", "what_changes": "the reaction", "here": "H₂(g) + Cl* → H* + HCl(g)"}, {"series": "exchange with a surface group, as the face changes (reaction: H₂(g) + Cl* → H* + HCl(g); crystal: InN; cover of the other sites: none; other atom's group: H; at a surface In atom)", "what_changes": "the face", "here": "(11-20)"}], "method": {"slab": "The slab has 5 atomic layers, and was built at the bulk's r²SCAN+rVV10 lattice constants. Its lowest layer is held, as is the underside's ending of H. The top's reconstruction and cover were chosen, and weren't tested against others. For this record DFT relaxed all but the 32 held atoms of the slab's 98 (In₄₀N₄₀H₁₇Cl), in a periodic cell of 12.25 by 11.41 Å at 90° (1.40 nm²) that is 27.5 Å high.", "dft": "Plane-wave PAW DFT in our DFT code, with a cutoff of 510 eV (around which the plane waves fade out), a 2×2 mesh of k-points shifted from Γ by 0.5 and 0.5 of a step, Gaussian smearing of 0.02 eV and a dipole correction. Each gas is one molecule in a box, at the same cutoff. Structures were converged on r²SCAN+rVV10's own forces, to 0.03 eV/Å unless a doubt says otherwise, by our optimiser, in which a learned potential only chooses the next point. Each energy is then a single point with a search for lower electronic states, magnetic ones included. The values in HSE06-D3(BJ), rev-vdW-DF2 and RPBE are such single points on r²SCAN+rVV10's structures, and not those methods' own minima or saddles. RPBE has no dispersion term, so can put a state that dispersion binds, as it does a large adsorbed molecule, far too high.", "search": "Paths were searched with the potential PET-MAD (PET-MAD-S 1.6, learned from r²SCAN without spin), with D3(BJ) added. From 1 choice of reacting atoms it relaxed 105 poses with the bonds half made, tried to climb from 17 of them to saddles, and drove the bonds from 10 other starts, and found 4 paths, repeats included. One of the lowest paths was then tried in DFT. Each saddle has a negative curvature in DFT, and was followed down on both sides. A lower path, or another reaction altogether, may exist. Any barrier between the gas and the path's start wasn't searched for in DFT.", "zero_point_terms": "They are harmonic, from the vibrations of 8 atoms at and around the reacting bonds, with all the others held. Each is for r²SCAN+rVV10's own states, and needn't suit a method whose value is between others.", "warnings": "The optimiser's points go through the program's interface for dynamics, which can warn of a trajectory's energy whenever the search jumps to an unrelated structure. A real change of electronic state at a given structure shows against its single point, and is then listed as a doubt."}, "known_errors": ["This sort of step hasn't been checked against measurements. Where 17 of our saddles' energies from the gas were set against experiments, mostly for small molecules on silicon and metals, r²SCAN+rVV10 was off by 0.38 eV on average (70% of their mean size), and too low in 16. On the same structures the error was 0.30 eV (55%) in rev-vdW-DF2, 0.28 eV (51%) in RPBE.", "In 94 random steps of this kind, a second search with two to four times the tries found a path more than 0.1 eV lower, or one with no barrier, in 6, where barriers averaged 1.0 eV. Six slower ones hadn't ended, and neither search can find a mechanism that wasn't among its routes.", "On our structures, mostly of non-metals, VASP's single points repeated 133 of r²SCAN+rVV10's barriers to 0.008 eV on average (1% of their mean size), and 159 reaction energies to 0.012 eV (1%). A finer k-mesh moved such values by under 0.01 eV on average (under 1%), and by 0.17 eV at most.", "Energies are electronic ones, extrapolated to no smearing, with no zero-point, thermal or entropy terms and no spin–orbit coupling. They hold for this slab and coverage, and the slab's size wasn't varied for this case."], "reacting_bonds": {"site_and_mechanism": "the molecule's H atom bonds to the surface group's Cl atom, and the rest of the molecule stays on the surface", "bonds_to_form": ["H100–Cl98"], "bonds_to_break": ["H99–H100"], "pairs_that_the_search_drew_together": ["H99–In10"], "bonds_free_to_break_or_stay": ["In10–Cl98"]}, "outcome": "One saddle was found on the path. After that the atoms had to be dragged into the product's bonding, and fell out of it when they were let go, so the path's end is no minimum. The path's largest rise is from the path's start to the products apart.", "values": [{"quantity": "barrier, for a part of the step", "definition": "The energy of the saddle less that of the path's start.", "eV": {"r²SCAN+rVV10": 0.75, "HSE06-D3(BJ)": 0.84, "rev-vdW-DF2": 0.69, "RPBE": 0.79}, "agreement": "The slab's 3 methods with dispersion span 0.15 eV, or 20% of r²SCAN+rVV10's value.", "zero_point_term_to_add_eV": {"r²SCAN+rVV10": -0.03}}, {"quantity": "saddle's energy from the gas, for a part of the step", "definition": "The energy of the saddle less that of the reactants apart. It's negative where the saddle lies below the gas's level.", "eV": {"r²SCAN+rVV10": 0.61, "HSE06-D3(BJ)": 0.67, "rev-vdW-DF2": 0.59, "RPBE": 0.84}, "agreement": "The slab's 3 methods with dispersion agree on the sign, and span 0.08 eV, or 13% of r²SCAN+rVV10's value. RPBE, without dispersion, has the same sign as r²SCAN+rVV10.", "zero_point_term_to_add_eV": {"r²SCAN+rVV10": 0.06}}, {"quantity": "largest rise", "definition": "Each method's own largest rise from one state to a later one, between the reactants and the products, among the states that it calculated. In r²SCAN+rVV10 it's from the path's start to the products apart.", "eV": {"r²SCAN+rVV10": 1.43, "HSE06-D3(BJ)": 1.44, "rev-vdW-DF2": 1.28, "RPBE": 1.03}, "agreement": "The slab's 3 methods with dispersion span 0.16 eV, or 11% of r²SCAN+rVV10's value.", "zero_point_term_to_add_eV": {"r²SCAN+rVV10": -0.05}}, {"quantity": "adsorption energy", "definition": "The energy of the path's start less that of the reactants apart. It's negative where the gas binds, before it reacts. Only places near the reacting sites were searched.", "eV": {"r²SCAN+rVV10": -0.14, "HSE06-D3(BJ)": -0.17, "rev-vdW-DF2": -0.09, "RPBE": 0.04}, "agreement": "The slab's 3 methods with dispersion agree on the sign, and span 0.08 eV, or 57% of r²SCAN+rVV10's value. RPBE, without dispersion, has the opposite sign to r²SCAN+rVV10.", "zero_point_term_to_add_eV": {"r²SCAN+rVV10": 0.09}}, {"quantity": "reaction energy", "definition": "The energy of the products apart less that of the reactants apart. It's negative where the step releases energy. The surface after was relaxed from this path's end, and may not be in its lowest form.", "eV": {"r²SCAN+rVV10": 1.29, "HSE06-D3(BJ)": 1.27, "rev-vdW-DF2": 1.18, "RPBE": 1.03}, "agreement": "The slab's 3 methods with dispersion agree on the sign, and span 0.11 eV, or 9% of r²SCAN+rVV10's value. RPBE, without dispersion, has the same sign as r²SCAN+rVV10.", "zero_point_term_to_add_eV": {"r²SCAN+rVV10": 0.04}}, {"quantity": "reaction energy to the lowest product found", "definition": "The same equation's energy, to the lowest product of a separate search over sites and conformers, which a learned potential proposed and DFT relaxed. No path to that product was calculated. This case's series take this value. In it In5 is bonded to H99, N4, N19 and N7; In10 is bonded to N12, N24 and N7; H99 is bonded to In5.", "eV": {"r²SCAN+rVV10": 1.2, "HSE06-D3(BJ)": 1.17, "rev-vdW-DF2": 1.1, "RPBE": 0.95}, "agreement": "The slab's 3 methods with dispersion agree on the sign, and span 0.10 eV, or 8% of r²SCAN+rVV10's value. RPBE, without dispersion, has the same sign as r²SCAN+rVV10."}], "notes": ["Where two minima follow each other on the path, the saddle between them wasn't located. They can differ in conformation or in bonding.", "No rate is given, since the barrier or the vibrations that were calculated don't support one."], "states": {"about": "All of these are r²SCAN+rVV10's, unless a key names another method. An atom's number is its place in the cell, and a bonded neighbour is any atom within about 1.3 times the sum of the covalent radii, which at a saddle can be a mere contact. Energies count from the surface before the step, with any arriving gas far away. An imaginary wavenumber is from DFT's curvature along a direction that the optimiser's model gave, so its size is a lower limit. Stiff vibrations are the harmonic ones above 1300 cm⁻¹, of the atoms around the reacting bonds alone. A slab's gap and edges are those of the whole thin slab at its k-points, surface states and underside included, so they aren't the material's own. Those points omit Γ, so they can overstate even the slab's gap, and serve only to compare states. Where a molecule has no bound empty level, its LUMO is a state of its box. The dipole is the whole cell's, and is positive where its positive end is on top.", "in_order": [{"state": "the surface before the step", "is": "a minimum", "lengths_Å": {"In10–Cl98": 2.37}, "stiff_vibrations_per_cm": [3439], "bonded_neighbours_Å": {"In10": "N12 2.08, N24 2.18, N7 2.23, Cl98 2.37", "Cl98": "In10 2.37"}, "bader_charges_e": {"In10": 1.6, "Cl98": -0.65}, "gap_eV": {"r²SCAN+rVV10": 1.39, "HSE06-D3(BJ)": 2.05}, "band_edges_from_the_vacuum_eV": {"r²SCAN+rVV10": {"highest_filled": -5.85, "lowest_empty": -4.46}, "HSE06-D3(BJ)": {"highest_filled": -6.24, "lowest_empty": -4.19}}, "dipole_e_Å": 0.07}, {"state": "the arriving gas", "is": "a molecule of H₂", "lengths_Å": {"H99–H100": 0.74}, "stiff_vibrations_per_cm": [4431], "bonded_neighbours_Å": {"H99": "H100 0.74", "H100": "H99 0.74"}, "bader_charges_e": {"H99": 0.0, "H100": 0.0}, "homo_lumo_gap_eV": {"r²SCAN+rVV10": 10.91, "HSE06-D3(BJ)": 11.48}}, {"state": "the path's start", "is": "a minimum", "energy_eV": -0.14, "lengths_Å": {"H100–Cl98": 5.09, "H99–H100": 0.75, "H99–In10": 4.75, "In10–Cl98": 2.37}, "stiff_vibrations_per_cm": [3445, 4198], "bonded_neighbours_Å": {"In10": "N12 2.08, N24 2.18, N7 2.23, Cl98 2.37", "Cl98": "In10 2.37", "H99": "H100 0.75", "H100": "H99 0.75"}, "bader_charges_e": {"In10": 1.6, "Cl98": -0.65, "H99": 0.05, "H100": -0.06, "sum over the atoms from the gas": -0.01}, "gap_eV": {"r²SCAN+rVV10": 1.4, "HSE06-D3(BJ)": 2.07}, "dipole_e_Å": 0.11}, {"state": "the saddle", "is": "a saddle", "energy_eV": 0.61, "lengths_Å": {"H100–Cl98": 2.84, "H99–H100": 0.75, "H99–In10": 2.96, "In10–Cl98": 3.31}, "angles_deg": {"H99–H100–Cl98": 157, "In10–Cl98–H100": 56}, "imaginary_wavenumber_per_cm": 77, "stiff_vibrations_per_cm": [3441, 4325], "bonded_neighbours_Å": {"In10": "N12 2.07, N24 2.10, N7 2.19", "Cl98": "In6 2.54", "H99": "H100 0.75", "H100": "H99 0.75"}, "bader_charges_e": {"In10": 1.53, "Cl98": -0.67, "H99": -0.03, "H100": 0.03}, "gap_eV": {"r²SCAN+rVV10": 1.14, "HSE06-D3(BJ)": 1.78}, "dipole_e_Å": 0.32, "other_bonds_since_the_reactants": "In6–Cl98 formed"}, {"state": "intermediate 1", "is": "a minimum", "energy_eV": 0.13, "lengths_Å": {"H100–Cl98": 3.03, "H99–H100": 0.76, "H99–In10": 2.44, "In10–Cl98": 5.3}, "other_bonds_since_the_reactants": "In6–Cl98 formed"}, {"state": "the path's end", "is": "no minimum, but the point to which the atoms were dragged", "energy_eV": 0.51, "lengths_Å": {"H100–Cl98": 1.52, "H99–H100": 1.09, "H99–In10": 1.88, "In10–Cl98": 4.31}, "other_bonds_since_the_reactants": "In6–Cl98 formed"}, {"state": "the surface after the step", "is": "a minimum", "lengths_Å": {"H99–In10": 1.72}, "stiff_vibrations_per_cm": [1790, 3438], "bonded_neighbours_Å": {"In10": "H99 1.72, N12 2.10, N24 2.21, N7 2.27", "H99": "In10 1.72"}, "bader_charges_e": {"In10": 1.42, "H99": -0.34}, "gap_eV": {"r²SCAN+rVV10": 1.29, "HSE06-D3(BJ)": 1.94}, "band_edges_from_the_vacuum_eV": {"r²SCAN+rVV10": {"highest_filled": -5.31, "lowest_empty": -4.03}, "HSE06-D3(BJ)": {"highest_filled": -5.68, "lowest_empty": -3.74}}, "dipole_e_Å": 0.41}, {"state": "the leaving gas", "is": "a molecule of HCl", "lengths_Å": {"H100–Cl98": 1.28}, "stiff_vibrations_per_cm": [2968], "bonded_neighbours_Å": {"Cl98": "H100 1.28", "H100": "Cl98 1.28"}, "bader_charges_e": {"Cl98": -0.29, "H100": 0.29}, "homo_lumo_gap_eV": {"r²SCAN+rVV10": 7.77, "HSE06-D3(BJ)": 8.29}}]}, "structures": {"about": "Positions in Å of the reacting groups and the atoms that hold them, with the vacuum along +z. The slab is periodic in its plane, so two bonded atoms may be printed a cell apart. The minima and saddles are r²SCAN+rVV10's.", "the path's start": "In6 11.40 3.02 14.36; N7 5.13 5.04 14.47; In10 7.21 5.83 14.62; N12 7.16 7.92 14.52; N24 8.13 5.06 12.81; Cl98 7.97 4.90 16.66; H99 3.16 7.89 16.00; H100 3.79 7.80 16.41", "the saddle": "In6 11.18 3.11 14.58; N7 5.20 5.02 14.48; In10 7.25 5.77 14.46; N12 7.21 7.84 14.57; N24 8.19 5.02 12.74; Cl98 9.19 3.62 16.07; H99 6.69 5.76 17.37; H100 7.18 5.20 17.31", "the surface after the step": "In6 11.41 3.02 14.34; N7 5.14 5.05 14.48; In10 7.28 5.79 14.73; N12 7.16 7.87 14.50; N24 8.12 5.07 12.82; H99 7.86 5.06 16.17"}, "notes_on_the_results": {"doubts": ["In its lowest product the fragment is on a neighbouring In atom, and the group's own site is bare, so the reaction energy includes any difference between those sites."]}, "run_times": ["relaxations with the learned potential PET-MAD and D3(BJ) (98 atoms): 24 s on 8 vCPUs (AMD EPYC).", "search for the step's paths with the learned potential PET-MAD and D3(BJ), 2 runs (100 atoms): 713 to 2,367 s each on 16 vCPUs (AMD EPYC).", "r²SCAN+rVV10 relaxation in our DFT code, with the learned potential PET-MAD choosing the steps, 8 runs (98 to 100 atoms): 43 to 146 s each on 16 vCPUs (AMD EPYC).", "r²SCAN+rVV10 single point in our DFT code, with a search for lower electronic states, 12 runs (98 to 100 atoms): 114 to 564 s each on 16 vCPUs (AMD EPYC, AMD EPYC 9755, Intel Xeon).", "r²SCAN+rVV10 relaxation of a molecule in our DFT code, with the learned potential PET-MAD choosing the steps, 2 runs (2 atoms): 15 to 19 s each on 8 vCPUs (AMD EPYC).", "r²SCAN+rVV10 single point of a molecule in our DFT code, with a search for lower electronic states, 2 runs (2 atoms): 18 to 29 s each on 8 vCPUs (AMD EPYC, AMD EPYC 9755).", "r²SCAN+rVV10 search for saddles and their ends in our DFT code, with the learned potential PET-MAD choosing the steps (100 atoms): 2,448 s on 16 vCPUs (AMD EPYC).", "search for the lowest product with the learned potential PET-MAD and D3(BJ), 2 runs (100 atoms): 119 to 156 s each on 16 vCPUs (AMD EPYC).", "rev-vdW-DF2 single point of a molecule in our DFT code, with a search for lower electronic states, 2 runs (2 atoms): 9 to 18 s each on 8 vCPUs (AMD EPYC, AMD EPYC 9755).", "RPBE single point of a molecule in our DFT code, with a search for lower electronic states, 2 runs (2 atoms): 6 to 13 s each on 8 vCPUs (AMD EPYC, Intel Xeon).", "HSE06-D3(BJ) single point of a molecule in our DFT code, with a search for lower electronic states, 2 runs (2 atoms): 9 to 13 s each on 8 vCPUs (AMD EPYC, AMD EPYC 9755).", "rev-vdW-DF2 single point in our DFT code, with a search for lower electronic states, 2 runs (98 atoms): 66 to 113 s each on 16 vCPUs (AMD EPYC, Intel Xeon).", "RPBE single point in our DFT code, with a search for lower electronic states, 2 runs (98 atoms): 60 to 159 s each on 16 vCPUs (AMD EPYC, AMD EPYC 9755).", "HSE06-D3(BJ) single point in our DFT code, with a search for lower electronic states, 2 runs (98 atoms): 22 to 25 s each on one H100.", "rev-vdW-DF2 single points on 3 structures in our DFT code, with a search for lower electronic states (100 atoms): 240 s on 16 vCPUs (AMD EPYC).", "RPBE single points on 3 structures in our DFT code, with a search for lower electronic states (100 atoms): 333 s on 16 vCPUs (AMD EPYC).", "HSE06-D3(BJ) single points on 3 structures in our DFT code, with a search for lower electronic states (100 atoms): 65 s on one H100.", "r²SCAN+rVV10 force constants by finite differences in our DFT code, 4 runs (98 to 100 atoms): 487 to 1,441 s each on 16 vCPUs (AMD EPYC, Intel Xeon).", "r²SCAN+rVV10 force constants by finite differences in our DFT code, 2 runs (2 atoms): 22 to 63 s each on 8 vCPUs (AMD EPYC, Intel Xeon).", "ωB97M-V single point in our DFT code, with a search for lower electronic states (98 atoms): 62 s on one H100."]}